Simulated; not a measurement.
{"formula": "Y3AlN", "space_group": "Cmcm", "property": "electric field gradients and quadrupole couplings", "method": {"name": "r²SCAN", "program": "dft", "known_error": "In our tests on 74 crystals, none a known magnet or with a U, 83 quadrupole couplings lay typically 10% from the measured ones, but small ones can be far off, and in four salts with nearly degenerate d orbitals Fe's Mössbauer splittings were mostly 1.6 to 3 times too large."}, "notes": ["The gradients are for atoms at rest. Vzz is the tensor's principal value of largest size. A coupling is the size of eQVzz/h, for the isotope's tabulated quadrupole moment Q (Stone, IAEA, INDC(NDS)-0833, 2021). A site's number counts its element's sites in the structure's order.", "The gradients are those of the magnetic state, whose order, uneven filling of the orbitals or slight distortion can give a site a gradient or an asymmetry that the structure's symmetry forbids. Where it makes a site's atoms differ, the largest is given. An NQR line leaves out the hyperfine field of that order, which would split it.", "The remaining notes are on the crystal's structure and ground state.", "r²SCAN can give a metal moments that are too large, or that the real one lacks, and can choose the wrong order."], "caution": "Some of these results are doubtful; see the notes after them.", "structure": {"cell": {"a": 3.59, "b": 12.789, "c": 9.633}, "sites": [["Y", "4c", 0, 0.0457, 0.25], ["Y", "8f", 0, 0.3764, 0.0451], ["Al", "4c", 0, 0.7426, 0.25], ["N", "4a", 0, 0, 0]], "relaxed_in": "r²SCAN", "starting_structure": "a calculated one from the Alexandria database"}, "values": {"sites": {"Y1": {"Vzz_1e21_V_per_m2": 7.97, "asymmetry": 0.86}, "Y2": {"Vzz_1e21_V_per_m2": 5.07, "asymmetry": 0.16}, "Al": {"Vzz_1e21_V_per_m2": 3.08, "asymmetry": 0.25, "Vzz_axis": "along a", "isotope": "27Al", "quadrupole_coupling_size_MHz": 10.9, "highest_NQR_line_MHz": 3.23}, "N": {"Vzz_1e21_V_per_m2": -0.21, "asymmetry": 0.18, "isotope": "14N", "quadrupole_coupling_size_MHz": 0.102, "highest_NQR_line_MHz": 0.081}}}, "ground_state": {"method": "r²SCAN", "program": "dft", "energy_above_hull_meV_per_atom": 97, "magnetic_order": "antiferromagnetic"}, "notes_on_the_results": {"notes": ["By Löwdin's projections, Al's p orbital along the axis of Vzz holds 0.71 electrons, and the two across it 0.97 each on average. These counts move charge from anions to cations, so they compare only between sites with like neighbours, and to about 0.03 electron. In our tests such counts followed large changes of a gradient, but not always those of about 10%.", "At Y1, Y2 and N, a coarser mesh of k-points may change the gradient by up to a quarter, or by 0.04 × 10²¹ V/m² where it is small.", "Where the asymmetry is near 1, Vzz's sign and axis say little.", "The remaining notes are on the crystal's structure and ground state.", "The crystal lies 97 meV per atom above another structure of this formula, one built by analogy with a form of Dy₃AlN, in space group Pm-3m."]}, "run_times": {"this_property": ["r²SCAN single point with electric field gradients, 2 runs (20 atoms, spin-polarised): 62 s (198 k-points) and 2.3 min (440 k-points) on 16 vCPUs (AMD EPYC).", "r²SCAN single point (20 atoms, 216 k-points, spin-polarised): 56 s on 16 vCPUs (AMD EPYC).", "Together these used 69 vCPU-minutes."]}}